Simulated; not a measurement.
{"what": "The passage of one Bi atom through monolayer InSe with one Se vacancy in the upper face.", "series": ["Metals through monolayer InSe with one Se vacancy in the upper face (the metal changes)", "Bi through openings in monolayer InSe (the opening changes)", "Bi through sheets with one chalcogen vacancy in the upper face (the sheet changes)"], "method": "Plane-wave PAW DFT in our DFT code, with a smooth cutoff about 450 eV, Gaussian smearing of 0.01 eV, a dipole correction and a search for lower electronic states at each minimum and top. Structures, and every value that names no other method, are from r²SCAN+rVV10 on Γ alone, at its own lattice constant. The values of HSE06+rVV10, rev-vdW-DF2, RPBE are single points at those structures, and not their own minima or saddles. HSE06's rVV10 has our DFT code's own fitted damping. RPBE has no dispersion. Each value under energies includes the change that r²SCAN+rVV10 gave on a Γ-centred 3×3 k-mesh. The periodic cell is neutral, with one guest, and the sheet free-standing, with no substrate, metal film or field. Energies are static, with no zero-point or thermal terms, and with collinear spin and no spin–orbit coupling.", "search": "The learned potential PET-MAD-S 1.6 proposed the structures: it dropped the atom on up to ten spots of each face (or of one, where they're alike) and put it at 16 random places in the sheet, all within 2.9 Å of the defect's middle, and relaxed 5 ways through, of which 3 had their minima relaxed in DFT. The minima and tops given here were then relaxed in r²SCAN+rVV10, with every atom free and the cell fixed, the tops by a climbing elastic band. The atom was also dropped into the widest channel in r²SCAN+rVV10 itself. The path is the lowest over all those hops, which may be joined through copies by symmetry. Hops that looked far lower than the highest weren't climbed. No path was tried on which the atom stays behind in place of one of the sheet's, so a lower route may exist. The landings and the path were chosen on the coarser k-mesh. In choosing the deepest minimum, one more within 0.15 eV of the lowest was also compared on the finer one.", "lab_check": "The barriers are unchecked, as we found no measured one for a metal's passage through a known opening. Against related measurements, mostly on supported sheets or bulk crystals, r²SCAN+rVV10 missed two of our marks. Taking a top under the free atom's energy plus 0.3 eV as passable, it gave 4 of 5 reported outcomes (3 of them inferred with DFT's help), but not the only one that was blocked, Au at bilayer silica. For K on graphene it gave a binding 46% (0.46 eV) stronger, and a height just over 7% lower, than those on graphite, against marks of 25% and 7%. It met our marks on 6 bond lengths in graphene's holes (1.2% off on average; 4 are EXAFS fits of N-doped carbon powders) and on adatoms' sites and magnetism (5 of 6 right, but not Co's site).", "known_errors": "The search can miss a lower path or minimum. A second one, with other random starts and twice the effort, moved 5 of 58 random cases' barriers by over 0.1 eV: one down by 0.4 eV (53%), and four up by 8 to 14%. Another learned potential led DFT to a barrier over 0.1 eV lower in 2 of 27 (by 4 to 5%), and to such a deeper minimum in 1 of 28 (by 7% of its binding). Cells about twice as large moved 10 barriers by 0.05 eV on average (1.5% of their mean, but 45% of the smallest), and their binding energies by up to 7%, though the cases that depend most on the k-mesh weren't among them. In 4 cases VASP, on the same structures, differed by up to 0.02 eV in the barrier (at most 8%) and up to 0.13 eV in the binding energy (29% of that one).", "definitions": "A minimum counts if the guest has pulled none of the sheet's atoms from its place and lies within 3.7 Å of the defect's axis, or else only where no other was found. A landing is the lowest such one that an atom dropped from that side relaxed into, which can lie within the sheet, or at which the proposed paths stopped at over 3.2 Å from the middle on that side, if the way from there has the same top. A barrier is the path's top over that landing, so it leaves out the energy to get away again afterwards. The binding energy is the free atom's and the empty sheet's, less that of the deepest minimum that counts, which needn't lie on the path. A height is over the sheet's middle plane, as that lies about the atom. The solid metal is rhombohedral Bi. An atom is out of its place if it has lost over half of its bonds or, except at a landing, if the guest has taken its site. Such exchanges weren't searched for, and can lie much deeper.", "doubts": ["Some of these results are doubtful; see the notes after them."], "empty_sheet": {"cell": "In32Se31", "unstrained_lattice_constant_A": 4.007, "faces_are_alike": false, "widest_straight_channel_radius_to_the_nuclei_A": 2.16, "cell_moment_muB": {"r²SCAN+rVV10": 0.0, "HSE06+rVV10": 0.0, "rev-vdW-DF2": 0.0, "RPBE": 0.0}, "highest_filled_and_lowest_empty_level_from_the_upper_vacuum_eV": {"r²SCAN+rVV10": [-5.92, -4.2], "HSE06+rVV10": [-6.11, -4.07]}, "about": "This is the lowest form that was found from starts near the plain cut. One whose atoms have hopped to other sites could be lower.", "largest_move_as_the_opening_relaxed_A": 0.35}, "free_atom_moment_muB": {"r²SCAN+rVV10": 3.0, "HSE06+rVV10": 3.0, "rev-vdW-DF2": 3.0, "RPBE": 3.0}, "outcome": "On the way from below the atom meets a trap, out of which it has to climb about 1.8 eV in r²SCAN+rVV10, more than the barrier from that side.", "energies": {"barrier_from_above_eV": {"r²SCAN+rVV10": 3.38, "HSE06+rVV10": 3.32, "rev-vdW-DF2": 2.92, "RPBE": 2.89}, "barrier_from_below_eV": {"r²SCAN+rVV10": 1.04, "HSE06+rVV10": 0.99, "rev-vdW-DF2": 1.0, "RPBE": 1.08}, "binding_energy_eV": {"r²SCAN+rVV10": 2.56, "HSE06+rVV10": 2.77, "rev-vdW-DF2": 2.49, "RPBE": 1.64}, "top_over_the_free_atom_eV": {"r²SCAN+rVV10": 0.82, "HSE06+rVV10": 0.55, "rev-vdW-DF2": 0.43, "RPBE": 1.25}, "deepest_minimum_over_the_solid_metal_eV": {"r²SCAN+rVV10": -0.01}, "top_over_the_solid_metal_eV": {"r²SCAN+rVV10": 3.37}, "deepest_minimum_over_an_adatom_on_the_perfect_sheet_eV": {"r²SCAN+rVV10": -2.28, "HSE06+rVV10": -2.44, "rev-vdW-DF2": -2.13, "RPBE": -1.7}, "top_over_an_adatom_on_the_perfect_sheet_eV": {"r²SCAN+rVV10": 1.1, "HSE06+rVV10": 0.88, "rev-vdW-DF2": 0.79, "RPBE": 1.2}}, "rates": {"about": "log₁₀ of the passages a second of an atom at the upper landing, by Arrhenius's law with an assumed, and not calculated, attempt frequency of 10¹³ per second. It leaves out getting away on the far side, and the atom's leaving by easier ways.", "at_100_C": {"r²SCAN+rVV10": -32.7, "HSE06+rVV10": -31.8, "rev-vdW-DF2": -26.4, "RPBE": -26.0, "spread_in_decades": 6.6}, "at_400_C": {"r²SCAN+rVV10": -12.3, "HSE06+rVV10": -11.9, "rev-vdW-DF2": -8.9, "RPBE": -8.6, "spread_in_decades": 3.7}}, "landing_from_above": {"nearest_neighbours_A": {"In": [2.88, 2.97, 2.99]}, "guest_hirshfeld_moment_muB": 0.5, "guest_bader_charge_e": -0.11, "largest_move_of_a_sheet_atom_A": 0.36, "cell_moment_muB": {"r²SCAN+rVV10": 1.0, "HSE06+rVV10": 1.0, "rev-vdW-DF2": 1.0, "RPBE": 1.0}, "highest_filled_and_lowest_empty_level_from_the_upper_vacuum_eV": {"r²SCAN+rVV10": [-5.9, -5.38], "HSE06+rVV10": [-6.14, -5.3]}}, "landing_from_below": {"nearest_neighbours_A": {"Se": [2.66], "In": [2.86]}, "guest_hirshfeld_moment_muB": 0.79, "guest_bader_charge_e": 0.34, "sheet_bonds_opened": ["In–Se from 2.65 to 3.94 Å"], "largest_move_of_a_sheet_atom_A": 1.39, "cell_moment_muB": {"r²SCAN+rVV10": 1.0, "HSE06+rVV10": 1.0, "rev-vdW-DF2": 1.0, "RPBE": 1.0}, "highest_filled_and_lowest_empty_level_from_the_upper_vacuum_eV": {"r²SCAN+rVV10": [-5.56, -4.3], "HSE06+rVV10": [-5.78, -4.21]}}, "structures": {"about": "Cartesian positions in Å, from r²SCAN+rVV10, of the guest and of 24 of the sheet's atoms about its way.", "cell": [[16.03, 0.0, 0.0], [-8.015, 13.882, 0.0], [0.0, 0.0, 19.0]], "empty": ["In -1.70 0.98 1.35", "In -1.94 1.12 -1.46", "Se 0.00 0.00 -2.88", "Se -1.94 3.34 2.62", "In 1.97 -5.74 1.42", "In 2.00 -5.77 -1.37", "In 0.00 -1.97 1.35", "In 0.00 -2.24 -1.46", "Se 1.92 -3.35 2.62", "Se 2.01 -3.47 -2.66", "In 1.70 0.98 1.35", "In 1.94 1.12 -1.46", "Se 3.86 0.01 2.62", "Se 4.01 0.00 -2.66", "In 4.00 -2.31 1.38", "In 4.02 -2.32 -1.40", "Se -3.86 0.01 2.62", "Se -4.01 0.00 -2.66", "In -1.97 -5.74 1.42", "In -2.00 -5.77 -1.37", "In -4.00 -2.31 1.38", "In -4.02 -2.32 -1.40", "Se -1.92 -3.35 2.62", "Se -2.01 -3.47 -2.66"], "landing_from_above": ["Bi -0.02 -0.04 3.32", "In -1.87 1.23 1.40", "In -1.97 1.16 -1.39", "Se -0.01 -0.06 -2.66", "Se -2.01 3.55 2.66", "In 2.00 -5.83 1.36", "In 2.00 -5.80 -1.42", "In 0.02 -2.28 1.52", "In 0.00 -2.34 -1.28", "Se 2.04 -3.57 2.68", "Se 1.98 -3.47 -2.65", "In 1.88 1.21 1.38", "In 1.97 1.16 -1.41", "Se 3.91 0.01 2.64", "Se 3.99 0.00 -2.64", "In 3.98 -2.33 1.40", "In 3.99 -2.33 -1.38", "Se -3.92 0.02 2.64", "Se -3.99 0.00 -2.64", "In -2.00 -5.83 1.37", "In -2.00 -5.80 -1.41", "In -3.97 -2.32 1.40", "In -3.99 -2.33 -1.38", "Se -2.03 -3.55 2.67", "Se -1.98 -3.47 -2.64"], "landing_from_below": ["Bi -0.55 -1.29 -4.27", "In -1.59 0.98 1.21", "In -1.81 1.24 -1.65", "Se 0.08 1.20 -3.57", "Se -1.93 3.30 2.54", "In 1.96 -5.82 1.51", "In 1.97 -5.85 -1.26", "In -0.01 -2.08 1.24", "In -0.08 -2.22 -1.62", "Se 1.90 -3.38 2.59", "Se 2.01 -3.59 -2.58", "In 1.61 0.96 1.23", "In 1.90 1.19 -1.62", "Se 3.78 0.02 2.52", "Se 3.99 -0.03 -2.70", "In 3.99 -2.34 1.37", "In 4.00 -2.34 -1.40", "Se -3.75 0.02 2.50", "Se -3.90 -0.04 -2.70", "In -1.99 -5.86 1.55", "In -2.02 -5.98 -1.22", "In -4.00 -2.35 1.36", "In -4.01 -2.36 -1.41", "Se -1.92 -3.41 2.59", "Se -2.10 -3.75 -2.55"]}, "notes_on_the_results": {"doubts": ["The path crosses the sheet about 5.2 Å from the defect's middle, and so beside the opening.", "The finer k-mesh moved r²SCAN+rVV10's barrier from 3.13 to 3.38 eV, so it probably depends on the cell's size too."]}, "run_times": ["relaxation with r²SCAN+rVV10 in our DFT code (4 atoms): 9 s on 8 vCPUs (AMD EPYC).", "starting structures, relaxed by the learned potential PET-MAD-S 1.6 (63 atoms): 28 s on 4 vCPUs (AMD EPYC).", "r²SCAN+rVV10 relaxations in our DFT code, with searches for lower electronic states, 36 runs (63 to 64 atoms): 47 to 1,952 s each on 16 vCPUs (AMD EPYC, Intel Xeon).", "a search for resting places and paths, by the learned potential PET-MAD-S 1.6 (64 atoms): 1,531 s on 8 vCPUs (AMD EPYC).", "r²SCAN+rVV10 climbing elastic band in our DFT code, with a search for lower electronic states at its top, 13 runs (64 atoms): 660 to 4,245 s each on 16 vCPUs (AMD EPYC, Intel Xeon).", "single points in our DFT code, with searches for lower electronic states, by r²SCAN+rVV10, rev-vdW-DF2, RPBE, 6 runs (1 to 64 atoms): 51 to 714 s each on 16 vCPUs (AMD EPYC, AMD EPYC 9755, Intel Xeon).", "HSE06+rVV10 single point in our DFT code, started from r²SCAN+rVV10's, with searches for lower electronic states, 3 runs (64 atoms): 22 to 36 s each on one H100.", "single points in our DFT code, with searches for lower electronic states, by r²SCAN+rVV10 (63 atoms): 229 s on 16 vCPUs (Intel Xeon).", "HSE06+rVV10 single point in our DFT code, started from r²SCAN+rVV10's, with searches for lower electronic states, 2 runs (1 to 63 atoms): 17 to 25 s each on one H200.", "r²SCAN+rVV10 relaxation of the solid metal in our DFT code (2 atoms): 22 s on 8 vCPUs (AMD EPYC)."]}